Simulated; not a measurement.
{"material": "amorphous SiO₂/largely crystalline HfO₂ with an oxide layer of 50% Mg and 50% Sm", "family": "dipole layers between amorphous silica and largely crystalline hafnia", "design": {"dopant": "Mg", "codopant": "Sm", "share": 50}, "added_cations_1e14_per_cm2": {"Mg": 3.63, "Sm": 3.63}, "method": "Learned potentials made this structure. NEP89 quenched the two films, and PET-MAD relaxed them, and then, with every mass set to 25 u, melted the middle of the stack at 5000 K, held it at 3200 K for 4.5 ps, cooled it to 1400 K in 9 ps and then to 100 K, and relaxed it. r²SCAN in our DFT code at 500 eV (PAW, Γ point, dipole correction) then relaxed it for up to 12 steps, towards 0.12 eV/Å. Atoms tagged 0 stayed where the potentials put them, and those tagged 2 moved as one body. The undoped stacks' and crystalline oxides' values were calculated beforehand in our DFT code, with the same PAW files. A threshold shift is the vacuum step of a blank, which is the same stack with a layer of HfO₂, less this stack's. The learned potential is poor for open 4f shells, so it melted Y in place of Sm, and only the DFT relaxation tells the two apart. There Sm is trivalent, with its 4f electrons held in the core, so their levels are left out of the gap.", "check_against_measurements": "This method missed its check: for six elements, differences between mean shifts were 0.32 V off, where 0.25 was allowed and predicting no change gives 0.44. That supports a large change's direction, and not its size. The other quantities are unchecked. No measured shift was compared for Sm.", "limits": "There is no silicon channel, gate metal or fixed charge, and the layer was put at the interface by hand. The potentials have no explicit long-range electrostatics. PET-MAD's energies favour large dipoles more than r²SCAN's do, so it probably exaggerates differences between layers. The slab's free faces can set its gap. The melt's height is fixed by an assumed volume for each oxide, which the added thickness mostly repeats.", "note": "This is one small glass. Its step scatters from glass to glass by 0.6 to 1.2 V, depending on the layer, so only the mean of many is a prediction. A state's shares are as our DFT code divides it among the atoms, and another division would give other shares.", "caution": "Some of these results are doubtful; see the notes after them.", "zero_of_the_shifts": "The blank only adds HfO₂ to HfO₂, which should shift nothing, yet its vacuum step lies 0.26 ± 0.05 V from that of the stack with no layer, for an unknown cause. So the zero of these shifts is unsure by about that much, and those from the blank were mostly more negative than the measured ones.", "threshold_shift_of_all_cells_V": {"mean": -0.436, "standard_error": 0.072, "cells": 128, "mean_from_the_stack_with_no_layer": -0.172}, "r2SCAN": {"vacuum_step_hafnia_less_silica_eV": -0.923, "slab_gap_eV": 4.24, "highest_filled_state_shares": {"O": 0.95, "Si": 0.03, "Hf": 0.01, "Mg": 0.01, "Sm": 0.0}, "lowest_empty_state_shares": {"O": 0.39, "Si": 0.0, "Hf": 0.6, "Mg": 0.0, "Sm": 0.0}, "threshold_shift_V": 0.189, "largest_force_left_eV_per_angstrom": 0.053, "dopants": {"Mg": {"effective_coordination_number": 4.28, "oxygen_bond_angstrom": 2.003, "share_of_its_oxygens_on_Si": 0.33, "share_of_its_oxygens_on_Hf": 0.8}, "Sm": {"effective_coordination_number": 5.13, "oxygen_bond_angstrom": 2.334, "share_of_its_oxygens_on_Si": 0.71, "share_of_its_oxygens_on_Hf": 0.41}}, "Si_O_Si_bridges": 38, "oxygens_on_one_Si": 20, "O_O_bonds": 0}, "structure_from_the_learned_potentials": {"cell_angstrom": [10.5, 10.5, 29.0], "elements": "O O Si O O O O O O O Si O O O Si Si O O Si Si O O Si Si O O Si O Si Si O Si Si Si Si Si O Si Si O Si O Si O O O O O Si O O O O O O Si O O O O O O O Si O O Si O O O O O O Hf Hf Hf O O O Hf O O O O O Hf O O O Hf Hf Hf O O O Hf O O O O O Hf O O O O O O O Hf O O O O Hf O Hf O O Hf Hf O O O Hf O O O O O Hf O Hf Hf Hf Hf O Hf O O O Hf O Hf O O O Mg Mg O O Sm O Sm O Sm O Mg O Mg O Sm", "tags": "101000101101001011110110100000111000111111111010111100001000001000010111221122212111221111121222212112122121221211111212211122222221111211122221111111111111111111", "positions_angstrom": [[8.077, 9.958, 12.664], [10.096, 2.97, 6.289], [1.229, 9.815, 11.532], [10.276, 7.886, 8.412], [8.275, 9.634, 7.769], [0.673, 5.413, 7.531], [8.617, 5.528, 10.501], [6.567, 9.819, 5.624], [1.172, 6.207, 9.942], [1.261, 0.444, 12.683], [7.968, 6.648, 6.638], [5.152, 9.216, 17.274], [10.433, 0.871, 7.834], [6.603, 4.826, 8.63], [5.499, 5.9, 16.247], [10.237, 1.318, 6.279], [3.565, 1.83, 14.022], [6.063, 5.423, 11.58], [6.961, 0.207, 13.574], [2.101, 5.343, 10.979], [8.426, 7.992, 5.782], [3.593, 1.733, 11.336], [1.51, 3.261, 17.442], [3.906, 7.888, 8.188], [3.222, 6.419, 11.456], [9.047, 0.356, 5.655], [1.273, 0.52, 8.665], [5.052, 3.951, 6.809], [8.095, 9.594, 6.156], [8.754, 8.41, 8.721], [1.141, 0.474, 15.495], [3.78, 7.921, 11.324], [3.181, 2.558, 9.977], [2.573, 0.771, 6.125], [4.541, 2.48, 7.259], [5.128, 10.182, 6.289], [2.607, 8.963, 11.876], [8.339, 3.023, 14.248], [9.194, 8.822, 13.042], [5.298, 4.342, 16.043], [8.068, 4.352, 9.508], [5.114, 8.113, 12.218], [4.509, 1.775, 12.692], [2.893, 4.113, 10.266], [1.181, 4.741, 12.155], [2.347, 10.496, 7.56], [7.608, 1.582, 14.156], [4.578, 6.407, 8.039], [6.596, 3.98, 11.876], [7.727, 4.086, 13.129], [5.46, 3.051, 12.52], [7.398, 3.284, 10.59], [7.896, 7.128, 8.207], [5.435, 1.147, 6.971], [3.135, 2.264, 6.463], [9.962, 4.317, 7.251], [8.536, 7.359, 12.828], [4.354, 2.448, 8.866], [2.32, 7.533, 7.949], [6.473, 6.124, 6.281], [8.878, 5.3, 6.528], [1.109, 0.936, 5.444], [4.131, 8.32, 9.76], [0.96, 6.769, 8.425], [9.624, 3.639, 8.698], [4.681, 8.892, 7.174], [5.628, 5.337, 7.432], [1.849, 1.871, 9.364], [3.78, 10.468, 5.365], [0.078, 8.802, 12.132], [9.871, 3.055, 13.788], [1.043, 10.039, 9.948], [5.751, 5.637, 21.624], [7.006, 2.135, 23.206], [6.902, 10.177, 16.823], [5.128, 9.164, 19.35], [8.474, 5.639, 21.811], [5.752, 2.136, 21.624], [5.714, 0.386, 23.58], [10.202, 9.842, 16.536], [5.712, 7.392, 23.58], [0.177, 9.456, 18.471], [8.148, 5.452, 18.54], [4.627, 4.172, 19.829], [0.459, 3.888, 23.572], [9.591, 7.388, 22.099], [4.44, 7.206, 20.01], [9.74, 7.445, 19.99], [6.903, 10.188, 18.88], [1.266, 6.13, 15.801], [8.59, 9.05, 19.241], [7.008, 9.134, 23.206], [4.55, 0.444, 20.005], [3.227, 2.138, 21.82], [5.755, 9.132, 21.622], [9.589, 3.887, 22.098], [0.46, 0.387, 23.573], [8.5, 8.729, 17.222], [8.476, 9.136, 21.812], [1.725, 6.752, 19.626], [1.215, 8.357, 16.191], [4.338, 7.39, 22.11], [2.705, 2.192, 17.396], [8.156, 7.386, 23.629], [2.901, 3.888, 23.632], [5.292, 6.062, 17.938], [5.713, 3.89, 23.581], [1.712, 4.352, 18.706], [8.154, 3.888, 23.624], [1.751, 9.136, 23.205], [9.622, 3.807, 19.979], [0.459, 7.387, 23.573], [5.555, 0.508, 12.811], [1.475, 4.014, 15.943], [10.439, 5.552, 19.371], [0.028, 2.653, 17.707], [9.002, 2.096, 18.886], [0.502, 5.632, 21.616], [5.753, 1.284, 16.517], [1.752, 5.635, 23.204], [7.008, 5.638, 23.205], [6.974, 7.771, 19.644], [4.637, 7.003, 15.46], [7.119, 2.694, 18.64], [9.59, 0.388, 22.1], [3.224, 9.14, 21.82], [2.9, 0.388, 23.635], [3.225, 5.639, 21.818], [0.499, 2.135, 21.618], [8.156, 0.386, 23.627], [4.34, 0.388, 22.111], [9.244, 0.41, 19.983], [1.596, 8.996, 14.264], [1.48, 8.684, 19.704], [3.36, 5.65, 18.964], [4.341, 3.89, 22.108], [10.418, 6.038, 17.417], [8.654, 5.476, 16.484], [8.763, 0.762, 17.097], [0.501, 9.133, 21.618], [8.472, 2.137, 21.811], [1.753, 2.137, 23.204], [2.899, 7.388, 23.633], [6.467, 5.896, 19.566], [8.374, 8.675, 10.22], [3.054, 9.081, 18.653], [2.788, 6.301, 17.166], [5.05, 8.404, 14.205], [5.48, 2.206, 19.665], [8.121, 3.601, 15.77], [9.827, 9.178, 14.519], [9.703, 5.366, 12.691], [3.437, 9.385, 14.949], [1.312, 2.183, 14.093], [9.872, 5.77, 14.907], [7.053, 7.245, 11.14], [7.048, 6.392, 15.986], [6.459, 3.03, 16.775], [1.713, 7.052, 14.072], [3.479, 8.147, 16.73], [6.587, 9.667, 14.776], [3.697, 0.815, 16.127]]}, "structure_after_r2SCAN": {"cell_angstrom": [10.5, 10.5, 29.0], "elements": "O O Si O O O O O O O Si O O O Si Si O O Si Si O O Si Si O O Si O Si Si O Si Si Si Si Si O Si Si O Si O Si O O O O O Si O O O O O O Si O O O O O O O Si O O Si O O O O O O Hf Hf Hf O O O Hf O O O O O Hf O O O Hf Hf Hf O O O Hf O O O O O Hf O O O O O O O Hf O O O O Hf O Hf O O Hf Hf O O O Hf O O O O O Hf O Hf Hf Hf Hf O Hf O O O Hf O Hf O O O Mg Mg O O Sm O Sm O Sm O Mg O Mg O Sm", "tags": "101000101101001011110110100000111000111111111010111100001000001000010111221122212111221111121222212112122121221211111212211122222221111211122221111111111111111111", "positions_angstrom": [[8.118, 10.11, 12.402], [10.096, 2.97, 6.289], [1.153, 9.75, 11.395], [10.276, 7.886, 8.412], [8.275, 9.634, 7.769], [0.673, 5.413, 7.531], [8.594, 5.536, 10.379], [6.567, 9.819, 5.624], [1.117, 6.195, 9.967], [1.178, 0.375, 12.527], [7.968, 6.648, 6.638], [5.163, 9.11, 16.879], [10.433, 0.871, 7.834], [6.603, 4.826, 8.63], [5.388, 5.854, 15.857], [10.237, 1.318, 6.279], [3.624, 1.738, 13.944], [5.926, 5.365, 11.338], [6.952, 0.29, 13.283], [2.153, 5.31, 10.908], [8.426, 7.992, 5.782], [3.478, 1.856, 11.328], [1.401, 3.3, 17.168], [3.906, 7.888, 8.188], [3.248, 6.406, 11.358], [9.047, 0.356, 5.655], [1.273, 0.52, 8.665], [5.052, 3.951, 6.809], [8.095, 9.594, 6.156], [8.754, 8.41, 8.721], [1.122, 0.466, 15.266], [3.743, 7.923, 11.272], [3.148, 2.599, 9.92], [2.573, 0.771, 6.125], [4.541, 2.48, 7.259], [5.128, 10.182, 6.289], [2.534, 8.922, 11.76], [8.311, 3.1, 14.0], [9.096, 8.865, 12.807], [5.259, 4.303, 15.613], [8.062, 4.315, 9.46], [5.065, 8.144, 12.144], [4.51, 1.793, 12.602], [2.898, 4.178, 10.032], [1.356, 4.566, 12.095], [2.347, 10.496, 7.56], [7.525, 1.677, 13.92], [4.578, 6.407, 8.039], [6.547, 3.994, 11.756], [7.68, 4.217, 12.96], [5.437, 3.083, 12.457], [7.397, 3.248, 10.522], [7.896, 7.128, 8.207], [5.435, 1.147, 6.971], [3.135, 2.264, 6.463], [9.962, 4.317, 7.251], [8.368, 7.437, 12.662], [4.354, 2.448, 8.866], [2.32, 7.533, 7.949], [6.473, 6.124, 6.281], [8.878, 5.3, 6.528], [1.109, 0.936, 5.444], [4.167, 8.341, 9.731], [0.96, 6.769, 8.425], [9.624, 3.639, 8.698], [4.681, 8.892, 7.174], [5.628, 5.337, 7.432], [1.815, 1.872, 9.361], [3.78, 10.468, 5.365], [0.006, 8.727, 11.939], [9.818, 3.094, 13.488], [1.018, 9.955, 9.827], [5.618, 5.658, 21.199], [6.873, 2.156, 22.781], [6.862, 10.198, 16.487], [5.085, 9.171, 18.949], [8.341, 5.66, 21.386], [5.619, 2.157, 21.199], [5.581, 0.407, 23.156], [10.146, 9.884, 16.234], [5.579, 7.413, 23.155], [0.111, 9.474, 18.167], [8.033, 5.475, 18.183], [4.486, 4.174, 19.457], [0.326, 3.909, 23.147], [9.457, 7.408, 21.674], [4.282, 7.266, 19.584], [9.555, 7.432, 19.608], [6.825, 10.205, 18.546], [1.14, 6.163, 15.498], [8.51, 9.064, 18.892], [6.875, 9.155, 22.781], [4.424, 0.451, 19.573], [3.093, 2.159, 21.395], [5.621, 9.154, 21.197], [9.455, 3.908, 21.673], [0.327, 0.408, 23.148], [8.438, 8.74, 16.89], [8.343, 9.158, 21.387], [1.606, 6.868, 19.248], [1.12, 8.318, 15.905], [4.205, 7.411, 21.685], [2.625, 2.279, 17.231], [8.022, 7.407, 23.204], [2.767, 3.909, 23.207], [5.169, 6.0, 17.553], [5.579, 3.911, 23.156], [1.552, 4.412, 18.417], [8.02, 3.908, 23.199], [1.618, 9.157, 22.781], [9.488, 3.84, 19.585], [0.325, 7.408, 23.148], [5.566, 0.548, 12.481], [1.402, 4.04, 15.669], [10.305, 5.598, 19.007], [-0.066, 2.66, 17.372], [8.88, 2.138, 18.522], [0.369, 5.652, 21.191], [5.662, 1.261, 16.31], [1.619, 5.656, 22.779], [6.874, 5.658, 22.78], [6.838, 7.773, 19.232], [4.466, 6.909, 15.086], [7.007, 2.753, 18.287], [9.456, 0.409, 21.675], [3.091, 9.161, 21.395], [2.766, 0.409, 23.21], [3.091, 5.66, 21.393], [0.366, 2.156, 21.193], [8.022, 0.407, 23.202], [4.207, 0.409, 21.686], [9.143, 0.444, 19.587], [1.52, 9.009, 14.011], [1.507, 8.788, 19.318], [3.227, 5.663, 18.637], [4.207, 3.911, 21.684], [10.292, 6.096, 17.08], [8.511, 5.563, 16.157], [8.683, 0.783, 16.752], [0.368, 9.154, 21.193], [8.339, 2.158, 21.387], [1.62, 2.158, 22.779], [2.765, 7.409, 23.208], [6.356, 5.892, 19.161], [8.406, 8.718, 10.201], [2.986, 9.216, 18.116], [2.676, 6.281, 16.854], [5.071, 8.424, 14.075], [5.331, 2.233, 19.231], [8.095, 3.646, 15.532], [9.742, 9.218, 14.275], [9.801, 5.491, 12.412], [3.36, 9.296, 14.687], [1.372, 2.336, 13.808], [9.768, 5.777, 14.633], [6.882, 7.255, 10.911], [6.901, 6.457, 15.608], [6.382, 3.011, 16.398], [1.464, 7.044, 13.719], [3.421, 8.056, 16.383], [6.585, 9.719, 14.458], [3.54, 0.635, 16.131]]}, "notes_on_the_results": {"known_limit": "Where our DFT code holds a lanthanide's 4f shell in the core, it uses pslibrary's PAW files with an added f projector. That projector was set by agreement with VASP, so a repeat in VASP isn't wholly independent. "}, "run_times": ["melt and quench of 2 cells with the learned potential PET-MAD, 64 runs (162 atoms): 2,073 to 5,385 s each on 4 vCPUs (AMD EPYC, Intel Xeon).", "r²SCAN relaxation in our DFT code, 128 runs (162 atoms): 126 to 837 s each on 16 vCPUs (AMD EPYC, Intel Xeon).", "HSE06 single point in our DFT code, 4 runs (162 atoms): 454 to 574 s each on 16 vCPUs (AMD EPYC)."]}